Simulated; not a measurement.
{"formula": "Sr3Rh", "space_group": "Cmcm", "property": "electric field gradients and quadrupole couplings", "method": {"name": "r²SCAN+rVV10", "program": "dft", "known_error": "In our tests on 74 crystals, 83 quadrupole couplings of various elements lay typically 10% from the measured ones, and within 25% four times in five, though small ones can be far off."}, "notes": ["The gradients are for atoms at rest. Vzz is the tensor's principal value of largest size. A coupling is the size of eQVzz/h, for the isotope's tabulated quadrupole moment Q (Stone, IAEA, INDC(NDS)-0833, 2021). A site's number counts its element's sites in the structure's order."], "caution": "Some of these results are doubtful; see the notes after them.", "values": {"sites": {"Sr1": {"Vzz_1e21_V_per_m2": 4.18, "asymmetry": 0.25, "Vzz_axis": "along c", "isotope": "87Sr", "quadrupole_coupling_size_MHz": 30.8, "highest_NQR_line_MHz": 5.11}, "Sr2": {"Vzz_1e21_V_per_m2": 3.09, "asymmetry": 0.22, "Vzz_axis": "at 85° to its shortest bond (to Rh)", "isotope": "87Sr", "quadrupole_coupling_size_MHz": 22.8, "highest_NQR_line_MHz": 3.79}, "Rh": {"Vzz_1e21_V_per_m2": -1.85, "asymmetry": 0.46}}}, "structure": {"cell": {"a": 4.236, "b": 13.753, "c": 10.06}, "sites": [["Sr", "4c", 0, 0.0897, 0.25], ["Sr", "8f", 0, 0.3485, 0.073], ["Rh", "4c", 0, 0.7432, 0.25]], "relaxed_in": "r²SCAN+rVV10", "starting_structure": "a calculated one from the Open Quantum Materials Database"}, "ground_state": {"method": "r²SCAN+rVV10", "program": "dft", "energy_above_hull_meV_per_atom": 11, "magnetic_order": "none"}, "notes_on_the_results": {"notes": ["At Rh, a coarser mesh of k-points may change the gradient by up to a quarter, or by 0.04 × 10²¹ V/m² where it is small."]}, "run_times": {"this_property": ["r²SCAN+rVV10 single point with electric field gradients, 2 runs (8 atoms): 13 s (750 k-points) and 23 s (1,280 k-points) on 16 vCPUs (AMD EPYC)."]}}